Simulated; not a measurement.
{"formula": "NiC8H12S4", "space_group": "P-1", "property": "spin–orbit splittings at the band edges", "method": {"name": "r²SCAN with spin–orbit coupling", "program": "dft", "known_error": "In our tests on 11 semiconductors with no atom heavier than tellurium, r²SCAN's split-off energies were typically 5% under the measured ones (in Carrier and Wei, arXiv:cond-mat/0403409), while its gaps are usually too narrow, and its spin splittings have had only one test against measurement (Sakano et al., arXiv:1205.3005)."}, "notes": ["The bands, and so the gap, were made self-consistent with spin–orbit coupling, with no atom moved.", "The crystal has an inversion, which with time reversal keeps every level twofold, so no band's spins are split."], "caution": "The crystal's structure or ground state is in some doubt; see the notes after the results.", "structure": {"cell": {"a": 6.93, "b": 7.078, "c": 7.271, "alpha": 115.79, "beta": 117.19, "gamma": 93}, "sites": [["Ni", "1a", 0, 0, 0], ["C", "2i", 0.108, 0.2447, 0.7846], ["C", "2i", 0.1121, 0.7536, 0.2725], ["C", "2i", 0.2315, 0.3469, 0.7113], ["C", "2i", 0.2371, 0.647, 0.408], ["H", "2i", 0.1336, 0.2718, 0.5146], ["H", "2i", 0.1375, 0.4735, 0.3136], ["H", "2i", 0.2526, 0.524, 0.7914], ["H", "2i", 0.2632, 0.7297, 0.5884], ["H", "2i", 0.3995, 0.3248, 0.767], ["H", "2i", 0.4038, 0.6539, 0.429], ["S", "2i", 0.2403, 0.1227, 0.9431], ["S", "2i", 0.2418, 0.8786, 0.1864]], "relaxed_in": "r²SCAN+rVV10", "starting_structure": "a measured one from the Crystallography Open Database"}, "values": {"r²SCAN_gap_without_the_coupling_eV": 0.46, "r²SCAN_gap_with_the_coupling_eV": 0.46, "valence_top_at": "Γ", "conduction_bottom_at": "Γ", "valence_spin_splitting_meV": 0, "valence_spin_splitting_coefficient_α_eV_Å": 0, "conduction_spin_splitting_meV": 0, "conduction_spin_splitting_coefficient_α_eV_Å": 0}, "ground_state": {"method": "r²SCAN+rVV10", "program": "dft", "energy_above_hull_meV_per_atom": 99, "magnetic_order": "none"}, "notes_on_the_results": {"notes": ["Without the coupling, neither edge is a threefold level that lies clear of the other bands, so no split-off energy is given.", "The remaining notes are on the crystal's structure and ground state.", "Its volume ends 6% smaller than in the measured structure from which it began. The calculation leaves out thermal and zero-point expansion.", "In r²SCAN+rVV10, a gap as narrow as this crystal's is often half the real one, or less."]}, "run_times": {"this_property": ["r²SCAN single point, 2 runs (25 atoms): 5 s (48 k-points) and 10 s (150 k-points) on 16 vCPUs (AMD EPYC).", "r²SCAN single point with band energies, 2 runs (25 atoms, 100 k-points): 7 s (bands at 7 k-points) and 13 s (bands at 258 k-points) on 16 vCPUs (AMD EPYC).", "r²SCAN+SOC single point with band energies (25 atoms, 4×4×4 k-mesh, with a search for the band edges over many further k-points): 16 s on 16 vCPUs (AMD EPYC).", "Together these used 14 vCPU-minutes."]}}